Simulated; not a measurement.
{"formula": "YMgPt2Ga4", "space_group": "Amm2", "property": "Bader charges", "method": {"name": "r²SCAN, with Bader's analysis of the density", "program": "our DFT code", "known_error": "In our tests on over 100 crystals, our DFT code's and VASP's mean charges of an element differed by 0.01 e in the median, and by about 0.3 e at most, in perchlorates, where our DFT code's match a calculation with all the electrons."}, "notes": ["Sites are numbered by element in the order of the structure's list, and are given only where an element's atoms differ by 0.05 e or more.", "A Bader charge is not an oxidation state: in a salt it's usually smaller, and in an alloy it also counts how the atoms share the space.", "Our own script averages the atoms' charges, and gives any maximum of the density on a bond between two like atoms of a non-metal or metalloid to those atoms.", "Electrons between the atoms, as in an electride, count as an atom's unless the density has a maximum there.", "The values leave out spin–orbit coupling."], "structure": {"cell": {"a": 6.834, "b": 4.225, "c": 9.827}, "sites": [["Y", "2a", 0, 0, 0], ["Mg", "2b", 0.5, 0, 0.1557], ["Pt", "2a", 0, 0, 0.2864], ["Pt", "2b", 0.5, 0, 0.872], ["Ga", "4c", 0.2046, 0, 0.7094], ["Ga", "4c", 0.306, 0, 0.4412]], "relaxed_in": "r²SCAN", "starting_structure": "a calculated one from the Open Quantum Materials Database"}, "values": {"mean_charges_e": {"Y": 1.73, "Mg": 1.61, "Pt": -1.78, "Ga": 0.06}, "charges_of_unlike_sites_e": {"Pt1": -1.67, "Pt2": -1.89, "Ga1": 0.0, "Ga2": 0.11}, "mean_basin_volumes_Å3": {"Y": 14.8, "Mg": 6.6, "Pt": 25.9, "Ga": 17.2}}, "ground_state": {"method": "r²SCAN", "program": "our DFT code", "energy_above_hull_meV_per_atom": 15, "magnetic_order": "none"}, "run_times": {"this_property": ["Our DFT code, r²SCAN single point with Bader charges (8 atoms, 600 k-points): 57 s on 4 vCPUs (AMD EPYC)."]}}